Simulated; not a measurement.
{"formula": "La2Zn5Al", "space_group": "Cmcm", "property": "plasma frequency and Fermi velocity", "method": {"name": "r²SCAN", "program": "The DFT code and BoltzTraP2 26.3.1", "known_error": "In our tests on 28 metals, its plasma frequencies missed the measured ones by 13% in the median and were mostly too high, most of all in the magnets Fe and FeSn, at 1.7 and 2.6 times the measured."}, "notes": ["BoltzTraP2 interpolated the bands from 726 irreducible k-points. The sums over the Fermi surface are at 300 K, without spin–orbit coupling. The plasma frequency is Drude's, unscreened. All electrons are taken to have one mean free path λ, which isn't calculated. Correlations that make electrons heavier are left out."], "structure": {"cell": {"a": 4.531, "b": 16.507, "c": 8.976}, "sites": [["La", "4a", 0, 0, 0], ["La", "4c", 0, 0.2096, 0.25], ["Zn", "4c", 0, 0.4054, 0.25], ["Zn", "8f", 0, 0.1834, 0.608], ["Zn", "8f", 0, 0.3494, 0.5171], ["Al", "4c", 0, 0.5605, 0.25]], "relaxed_in": "r²SCAN", "starting_structure": "a calculated one from the Alexandria database"}, "values": {"plasma_frequency_eV": 2.68, "rms_fermi_velocity_1e5_m_per_s": 3.34, "resistivity_times_mean_free_path_1e-16_ohm_m2": 24.8, "lowest_plasma_frequency_eV": 2.46, "highest_plasma_frequency_eV": 2.91, "resistivity_times_mean_free_path_along_best_axis_1e-16_ohm_m2": 21.9, "resistivity_times_mean_free_path_along_worst_axis_1e-16_ohm_m2": 26.9}, "ground_state": {"method": "r²SCAN", "program": "dft", "energy_above_hull_meV_per_atom": 23, "magnetic_order": "none"}, "notes_on_the_results": {"notes": ["The plasma frequency is 2.91 eV along a, 2.66 along c and 2.46 along b, with a root mean square of 2.68. On their own k-mesh, these sums have 0.52 states per eV and atom at the Fermi level.", "The resistivity times λ is 21.9 × 10⁻¹⁶ Ω m² along a, 26.5 along b and 26.9 along c, with a harmonic mean of 24.8."]}, "run_times": {"this_property": ["r²SCAN single point with band energies, 7 runs (16 atoms, 144 k-points): from 13 s (bands at 56 k-points) to 56 s (bands at 320 k-points) on 16 vCPUs (AMD EPYC), summing to 4.2 min.", "BoltzTraP2, band interpolation and Boltzmann transport, 4 runs (16 atoms, 8 bands): from 2 s (56 irreducible k-points) to 4 s (726 irreducible k-points) on 4 vCPUs (Intel Xeon), summing to 11 s.", "Together these used 68 vCPU-minutes."]}}